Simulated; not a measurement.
{"formula": "SbPS", "space_group": "P1", "property": "infrared spectrum", "method": {"name": "r²SCAN+rVV10, from the harmonic vibrations at Γ and the Born charges, with the response to a field in r²SCAN", "program": "dft", "known_error": "In our tests of r²SCAN on 200 measured infrared and Raman lines of 41 crystals, half of the frequencies were within 1.6% and nine in ten within 7%, soft ones worst, but no intensity was compared with a measurement."}, "notes": ["By symmetry, the optical modes are 15A, seen in both Raman and infrared spectra.", "Only a few kinds of bond are examined in naming a mode's motion, so it may also stretch others.", "The lines are at their harmonic, transverse frequencies. Stability away from Γ wasn't calculated. Intensities are areas, averaged over directions and for a mole of the formula as it's written. A relative one has the largest as 100. Only the main shares of the kinetic energy are given.", "The values leave out spin–orbit coupling.", "The remaining notes are on the crystal's structure and ground state.", "Without spin–orbit coupling, a narrow gap in r²SCAN+rVV10 of a compound of Sb, Te, Hg or Tl can be too wide as well as too narrow.", "With spin–orbit coupling a gap in r²SCAN+rVV10 is usually too narrow, so it needn't be nearer the real one than the gap without."], "values": {"infrared_active_lines": 15, "strongest_line_cm-1": 443, "its_intensity_km_per_mol": 182, "total_intensity_km_per_mol": 672, "highest_polar_longitudinal_frequency_cm-1": 460, "lines": [{"frequency_cm-1": 73, "symmetry": "A", "relative_intensity": 2, "raman_active": true, "kinetic_energy": "Sb 48%, S 33%, P 19%"}, {"frequency_cm-1": 80, "symmetry": "A", "relative_intensity": 0, "raman_active": true, "kinetic_energy": "Sb 68%, S 25%"}, {"frequency_cm-1": 114, "symmetry": "A", "relative_intensity": 13, "raman_active": true, "kinetic_energy": "S 70%, Sb 22%"}, {"frequency_cm-1": 121, "symmetry": "A", "relative_intensity": 2, "raman_active": true, "kinetic_energy": "Sb 67%, S 29%"}, {"frequency_cm-1": 141, "symmetry": "A", "relative_intensity": 11, "raman_active": true, "kinetic_energy": "Sb 57%, P 23%, S 20%"}, {"frequency_cm-1": 157, "symmetry": "A", "relative_intensity": 3, "raman_active": true, "kinetic_energy": "Sb 44%, S 40%, P 16%"}, {"frequency_cm-1": 164, "symmetry": "A", "relative_intensity": 19, "raman_active": true, "kinetic_energy": "S 36%, P 34%, Sb 30%"}, {"frequency_cm-1": 211, "symmetry": "A", "relative_intensity": 6, "raman_active": true, "kinetic_energy": "P 65%, S 22%"}, {"frequency_cm-1": 272, "symmetry": "A", "relative_intensity": 18, "raman_active": true, "kinetic_energy": "P 78%"}, {"frequency_cm-1": 281, "symmetry": "A", "relative_intensity": 74, "raman_active": true, "kinetic_energy": "S 47%, P 36%, Sb 18%"}, {"frequency_cm-1": 317, "symmetry": "A", "relative_intensity": 14, "raman_active": true, "kinetic_energy": "S 46%, P 43%"}, {"frequency_cm-1": 329, "symmetry": "A", "relative_intensity": 28, "raman_active": true, "kinetic_energy": "S 74%, P 16%"}, {"frequency_cm-1": 396, "symmetry": "A", "relative_intensity": 48, "raman_active": true, "kinetic_energy": "P 96%", "motion": "stretches P–P"}, {"frequency_cm-1": 443, "symmetry": "A", "relative_intensity": 100, "raman_active": true, "kinetic_energy": "P 54%, S 46%", "motion": "stretches P–S"}, {"frequency_cm-1": 454, "symmetry": "A", "relative_intensity": 33, "raman_active": true, "kinetic_energy": "P 51%, S 49%", "motion": "stretches P–S"}]}, "structure": {"cell": {"a": 4.489, "b": 5.97, "c": 6.782, "alpha": 107.88, "beta": 91.25, "gamma": 112.28}, "sites": [["Sb", "1a", 0, 0, 0], ["Sb", "1a", 0.4163, 0.5598, 0.733], ["P", "1a", 0.0451, 0.5843, 0.0148], ["P", "1a", 0.4381, 0.703, 0.2799], ["S", "1a", 0.1951, 0.7753, 0.542], ["S", "1a", 0.7427, 0.0888, 0.3142]], "relaxed_in": "r²SCAN+rVV10", "starting_structure": "a calculated one from the Alexandria database"}, "ground_state": {"method": "r²SCAN+rVV10", "program": "dft", "energy_above_hull_meV_per_atom": 116, "magnetic_order": "none"}, "notes_on_the_results": {"notes": ["The Born charges, as means over directions and each element's atoms, are 1.69 for Sb, −0.02 for P and −1.67 for S. A line's dipole needn't follow from the mean Born charges, since their principal values run from 0.40 to 3.01 for Sb, from −2.04 to 2.57 for P and from −3.49 to −0.45 for S."]}, "run_times": {"this_property": ["r²SCAN+rVV10 finite-difference Γ-point phonons with their ground state (6 atoms, 160 k-points): 2.4 min on 16 vCPUs (Intel Xeon).", "r²SCAN DFPT permittivity and Born charges with their ground state (6 atoms, 160 k-points, further k-points of its own for the field's response): 53 s on 16 vCPUs (Intel Xeon).", "Together these used 53 vCPU-minutes."]}}